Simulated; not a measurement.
{"material": "amorphous Si₇₃Al₂₇ oxynitride with 63% N", "nominal_atomic_percent": {"Al": 11.17, "N": 36.95, "O": 21.7, "Si": 30.19}, "how_its_cells_were_made": "The learned potential PET-MAD-S 1.6 cooled 6 melts of about 100 atoms (starting temperature 3900 to 4200 K) at 86 to 93 K/ps, with its pressure corrected to DFT's, to 45% of their starting temperature, and then to 300 K in a few ps. VASP, in r²SCAN+rVV10 without spin, then relaxed each glass's atoms and volume at 0 K. Springs kept the hot anions from pairing. So fast a quench leaves more disorder than a real glass has, and the composition may really crystallise or unmix.", "cell": "Number 6 of 6. One cell's values scatter about the glass's.", "atoms_in_the_cell": {"Al": 11, "N": 37, "O": 21, "Si": 30}, "structure": {"method": "A learned potential's quench, last relaxed in r²SCAN+rVV10 by our DFT code.", "cubic_cell_side_angstrom": 10.348, "positions_angstrom": {"Al": [[9.97, 7.18, 5.03], [4.36, 6.92, 8.54], [6.57, 4.16, 3.34], [7.73, 7.51, 0.27], [1.67, 9.9, 0.09], [6.08, 4.75, 8.35], [9.11, 5.84, 2.47], [1.42, 2.56, 7.79], [10.2, 5.4, 10.3], [2.96, 4.65, 9.89], [0.84, 4.53, 5.3]], "N": [[7.86, 7.67, 8.79], [1.02, 0.96, 8.54], [9.35, 3.66, 10.26], [2.99, 2.16, 6.0], [6.64, 5.46, 4.66], [0.32, 3.29, 6.51], [8.72, 6.66, 6.26], [5.03, 0.38, 5.18], [0.12, 8.9, 4.56], [4.59, 5.62, 9.89], [5.18, 8.54, 8.73], [7.94, 4.94, 8.21], [3.9, 2.44, 3.43], [4.12, 6.59, 5.17], [8.73, 2.04, 7.96], [2.81, 8.58, 3.75], [9.61, 10.06, 2.16], [6.58, 3.22, 9.3], [5.21, 0.16, 2.46], [2.75, 6.74, 7.73], [1.47, 8.73, 8.92], [1.57, 3.73, 3.83], [4.09, 7.13, 2.16], [7.71, 1.69, 0.97], [5.81, 6.52, 7.34], [9.47, 2.2, 2.8], [6.65, 2.33, 3.72], [1.5, 0.87, 3.85], [7.35, 9.11, 1.2], [4.82, 2.31, 0.9], [2.72, 4.09, 1.33], [2.29, 9.85, 6.22], [10.29, 6.23, 8.59], [3.49, 10.16, 0.02], [2.82, 3.52, 8.45], [5.09, 4.22, 6.78], [7.58, 10.04, 3.89]], "O": [[6.55, 6.58, 1.18], [6.79, 8.99, 6.5], [5.8, 8.4, 3.91], [4.27, 0.59, 7.8], [2.61, 4.66, 6.02], [9.11, 10.31, 9.8], [9.89, 9.83, 7.27], [1.2, 1.03, 1.08], [9.54, 5.34, 4.3], [5.19, 4.6, 2.2], [1.65, 6.31, 2.8], [8.81, 7.48, 3.36], [8.16, 3.74, 5.78], [1.17, 6.41, 5.5], [8.87, 1.4, 5.32], [9.14, 6.59, 0.84], [7.98, 4.34, 2.25], [0.1, 4.78, 1.78], [5.8, 0.51, 9.98], [1.74, 6.0, 10.13], [1.58, 8.54, 1.27]], "Si": [[8.19, 1.57, 3.86], [5.22, 1.4, 3.74], [1.19, 9.81, 7.63], [8.26, 3.45, 8.95], [9.15, 2.62, 6.39], [8.19, 5.31, 5.4], [1.67, 9.62, 4.59], [1.4, 7.02, 8.8], [6.33, 9.6, 5.13], [4.05, 3.35, 1.97], [3.67, 0.59, 6.3], [4.22, 7.63, 3.83], [2.39, 7.68, 2.28], [8.76, 6.42, 7.96], [8.43, 0.09, 0.91], [9.21, 9.07, 3.44], [9.63, 0.67, 8.42], [8.79, 3.06, 1.42], [2.39, 2.32, 4.29], [0.41, 1.01, 2.47], [3.55, 3.61, 6.92], [6.3, 2.09, 0.05], [2.69, 6.31, 6.13], [6.53, 8.01, 7.83], [5.05, 6.06, 1.16], [4.54, 0.64, 0.98], [6.47, 9.39, 2.57], [1.59, 4.69, 2.44], [5.45, 5.66, 5.89], [4.59, 10.03, 9.09]]}}, "density": {"method": "The volume that VASP's r²SCAN+rVV10 gave after the learned potential's quench.", "known_error": "It was 4% from the measured density (root mean square) in 45 oxide glasses and dense films.", "g_per_cm3": 2.99}, "thermal_conductivity": {"method": "Calculated by the harmonic theory of Allen and Feldman, in r²SCAN+rVV10 without spin, by our plane-wave PAW DFT code. That relaxed the cell's atoms again at its volume, to 0.003 eV/Å, and found its force constants by perturbation theory, at 500 eV and Γ. They were interpolated to 4×4×4 wavevectors, with the long-ranged forces of the Born charges. A mode's diffusivity sums its couplings to the others by the heat flux, and we gave that sum's delta function a Gaussian's standard deviation of 1.7 meV, which is four spacings of the lower half of the modes. The modes have Bose–Einstein statistics, and the structure is frozen at every temperature. Anharmonicity, the long free paths of sound waves, any electrons' heat and a film's interfaces are left out.", "known_error": "It usually reads low, and it failed its check on films. For about 55 bulk oxide glasses at room temperature, it gave a median 0.8 of the measured value, and 0.65 to 1.1 for eight in ten. About a quarter of those were measured as diffusivities, which we multiplied by our own heat capacities. For 19 oxide and nitride films the median was 0.8 too, but that range was 0.5 to 1.6, and it predicted the changes between one laboratory's films no better than assuming none. In–Zn and In–Ga–Zn oxides read 0.45 to 0.75, and no oxide of Hf or Zr could be checked. Other temperatures are nearly unchecked, and the cold values can be much lower still, as Si₃N₄'s was at 100 K.", "cautions": ["Some of these results are doubtful; see the notes after them."], "at_300_k_w_per_m_k": 1.36, "along_x_y_and_z_at_300_k_w_per_m_k": [1.35, 1.26, 1.46], "by_temperature_w_per_m_k": {"100 K": 0.502, "150 K": 0.809, "200 K": 1.05, "250 K": 1.22, "300 K": 1.36, "400 K": 1.54, "500 K": 1.65, "600 K": 1.72}, "notes_on_the_results": {"cautions": ["In this cell, halving or doubling the Gaussian changes the value at 100 K by 15%."]}}, "dielectric_response": {"method": "Perturbation theory in r²SCAN+rVV10 by our DFT code, on a shifted 2×2×2 mesh, with the ions' part from the harmonic modes at Γ. One soft mode can dominate that part in a cell.", "known_error": "These weren't themselves checked against measurements. In 356 oxide cells both constants were a median 2% above those of a method in VASP, whose static constant erred by about 25% against measured oxides. That one was 1.6 to 1.8 times too high for five of nine films with much La or Zr, and only 0.4 to 0.6 of the four highest measured constants, those of Nb₂O₅, SrTa₂O₆, LaLuO₃ and a bismuth borate.", "electronic_dielectric_constant": 3.53, "static_dielectric_constant": 7.84, "mean_born_charges_e": {"Al": 2.85, "N": -2.31, "O": -2.0, "Si": 3.2}}, "run_times": ["r²SCAN+rVV10 relaxation, perturbation theory with a field and Allen–Feldman sums in our DFT code (99 atoms): 455 s on 16 vCPUs (AMD EPYC)."]}